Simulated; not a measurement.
{"formula": "Cu5Au2Ga", "space_group": "I4/mmm", "property": "orbital make-up of the electronic states", "method": {"name": "r²SCAN, with Löwdin's projections of the states", "program": "our DFT code", "known_error": "In our tests on 61 crystals, our DFT code and VASP agreed within 0.05 eV on a centre and 1 point on a share nine times in ten, but another choice of orbitals often changes a share by 10 to 60% of itself, and typically moves a centre by 0.1 eV, or by 0.3 for an early metal's d and 0.7 for a metal's p."}, "notes": ["Our DFT code projects the states on free atoms' orbitals, made orthogonal by Löwdin's method, and our own script averages over energy, so counts and shares are approximate.", "A shell's centre is the mean energy of the middle 80% of its filled states, over all its element's atoms, and its marks are the means around their 10% and 90% points. Its count includes its share of the bonds, so a formally empty shell has one too.", "Energies are from the Fermi level, and states are counted down to −12 eV, or −17 for Ga 4s and Ga 4p. A shell may have gaps between its marks, so its centre is a mean and needn't be a level. Weight in a distant band can pull a mark far out, and the centre too.", "Densities of states are of both spins, and are converged to about 5%, except beside narrow peaks and in dips. Those at the Fermi level are averaged over about 0.1 eV, so beside a steep edge they take in its tail.", "These states are calculated without spin–orbit coupling, which would split Au 5d."], "caution": "Some of these results are doubtful; see the notes after them.", "structure": {"cell": {"a": 4.241, "c": 11.877}, "sites": [["Cu", "2a", 0, 0, 0], ["Cu", "8g", 0, 0.5, 0.1121], ["Au", "4e", 0, 0, 0.2479], ["Ga", "2b", 0, 0, 0.5]], "relaxed_in": "r²SCAN", "starting_structure": "a calculated one from the Alexandria database"}, "values": {"filled_shells": {"Cu 3d": {"electrons_per_atom": 9.8, "centre_eV": -3.03, "lower_mark_eV": -4.7, "upper_mark_eV": -2.0}, "Au 5d": {"electrons_per_atom": 9.7, "centre_eV": -4.82, "lower_mark_eV": -6.4, "upper_mark_eV": -2.4}, "Ga 4s": {"electrons_per_atom": 1.3, "centre_eV": -7.35, "lower_mark_eV": -9.9, "upper_mark_eV": -1.4}, "Ga 4p": {"electrons_per_atom": 2.9, "centre_eV": -4.05, "lower_mark_eV": -7.3, "upper_mark_eV": -0.6}}, "states_at_the_fermi_level_per_eV_per_atom": 0.28, "mean_states_per_eV_per_atom_in_ranges_from_the_fermi_level": {"−1.5 to 0 eV": 0.35, "−0.3 to 0 eV": 0.3, "0 to 0.3 eV": 0.27, "0 to 1.5 eV": 0.24}, "shares_at_the_fermi_level_percent": {"Cu 3d": 23, "Ga 4p": 21, "Au 5d": 8, "Ga 4s": 4, "the rest": 44}, "states_at_the_fermi_level_per_eV_per_atom_of_its_element": {"Cu 3d": 0.11, "Au 5d": 0.088, "Ga 4s": 0.1, "Ga 4p": 0.47}}, "ground_state": {"method": "r²SCAN", "program": "our DFT code", "energy_above_hull_meV_per_atom": 23, "magnetic_order": "none"}, "notes_on_the_results": {"notes": ["Within 1.5 eV of the Fermi level the density of states, per eV and atom and averaged over about 0.1 eV, is highest (0.43) at −1.35 eV. Within 1.5 eV of the Fermi level it is lowest (0.20) at the upper end of that range.", "The rest of the states lies in shells that aren't named, such as most elements' outer s, or in no orbital, as between the atoms. At the Fermi level it is so large that the named shells are a poor description. Most metals' empty p shells aren't projected on, so their neighbours' counts and shares take in part of that weight."]}, "run_times": {"this_property": ["Our DFT code, r²SCAN single point with density of states (8 atoms, 9×9×9 k-mesh, 17×17×17 k-mesh for the density of states): 24 s on 16 vCPUs (AMD EPYC)."]}}